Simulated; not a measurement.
{"formula": "KNpF5", "space_group": "C2/c", "property": "band gap", "method": {"name": "HSE06, without phonons or spin–orbit coupling", "program": "dft", "known_error": "We have no test on such magnets, and in our tests on four magnetic dioxides of actinides HSE06 missed the measured gap by 0.3 eV on average."}, "notes": ["Spin–orbit coupling, which is left out, splits a partly filled f shell, and may change this gap markedly.", "Coordinates of k are in the reciprocal axes of the conventional cell.", "The remaining notes are on the crystal's structure and ground state.", "A partly filled 5f shell has several states in r²SCAN, and a calculation can end in one that is up to 0.1 eV per atom above the lowest, with another gap and another ranking of the magnetic orders.", "The ground state's moments on neptunium are the spins alone, without the orbital moments that spin–orbit coupling brings. The real moments on neptunium, and their order, may be quite different, or they may vanish.", "r²SCAN puts the filled 5f levels of neptunium too high and the empty ones too low, so the real gap may be much wider than r²SCAN's, as it was by 1.5 to 2 eV in our tests of three dioxides.", "r²SCAN can choose the wrong magnetic order, or give one to a crystal that really has none."], "caution": "The crystal's structure or ground state is in some doubt; see the notes after the results.", "values": {"band_gap_eV": 4.1, "gap_type": "direct", "valence_top_at": "zone-boundary point k = (1, 0, 0)", "conduction_bottom_at": "zone-boundary point k = (1, 0, 0)", "least_direct_gap_eV": 4.1, "band_gap_with_spin_orbit_eV": null}, "structure": {"cell": {"a": 10.396, "b": 7.45, "c": 8.936, "beta": 115.46}, "sites": [["K", "4e", 0, 0.4711, 0.25], ["Np", "4a", 0, 0, 0], ["F", "4e", 0, 0.0601, 0.25], ["F", "8f", 0.0082, 0.2845, 0.9741], ["F", "8f", 0.2247, 0.0131, 0.6139]], "relaxed_in": "r²SCAN", "starting_structure": "a calculated one from the Alexandria database"}, "ground_state": {"method": "r²SCAN", "program": "dft", "energy_above_hull_meV_per_atom": 110, "band_gap_eV": 1.93, "band_gap_with_spin_orbit_eV": 1.83, "magnetic_order": "antiferromagnetic", "kind_of_order_is_decided_in_this_method": false}, "notes_on_the_results": {"notes": ["HSE06 with spin–orbit coupling isn't set up here for magnets. The change that the coupling makes in r²SCAN would leave a gap of 4.00 eV, but what it does to this partly filled shell there needn't hold in HSE06.", "The remaining notes are on the crystal's structure and ground state.", "The magnetic order is undecided, since the lowest states are too close to rank with confidence.", "The gap depends on the order: in r²SCAN and on the same k-points, another state, with a net moment of 3.0 μB per formula unit, has a gap that is 0.12 eV narrower."]}, "run_times": {"this_property": ["HSE06 single point with band energies, 2 runs (14 atoms, 30 k-points, spin-polarised): 9.5 min (bands at 6 k-points) and 25 min (bands at 4 k-points) on 16 vCPUs (Intel Xeon).", "PBEsol+U single point, 2 runs (14 atoms, 12 k-points, spin-polarised): 20 s to 2.2 min each on 4 vCPUs (Intel Xeon).", "PBEsol+U search for the lowest filling of the orbitals (14 atoms, 12 k-points, spin-polarised, light settings): 4.4 min on 4 vCPUs (Intel Xeon).", "Together these used 9.7 vCPU-hours."]}}